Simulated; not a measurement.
{"formula": "Li2Sr6Cr2ON8", "space_group": "P-1", "property": "quasiparticle band gap", "method": {"name": "G₀W₀ from r²SCAN with the DFT code's correction for the incomplete basis, without phonons or spin–orbit coupling, but for the values that name the coupling", "program": "The DFT code, with the basis correction from", "known_error": "In our tests on 28 compounds of Ti, V or Cr, G₀W₀ from r²SCAN with the basis correction and the self-energy's diagonal alone missed 9 measured band gaps by 0.3 eV on average (by 6% in the median) and by 0.9 at worst, and was too wide in 7 and too narrow in 2. It lay from 0.27 eV below to 2.61 eV above the 19 measured optical gaps, which excitons can lower, and differed from them by 32% in the median. Spin–orbit coupling was included in 24 of those tests."}, "notes": ["For the gap with spin–orbit coupling, each band edge is moved as the coupling moves it in r²SCAN.", "Coordinates of k are in the reciprocal axes of the conventional cell."], "caution": "Some of these results are doubtful; see the notes after them.", "structure": {"cell": {"a": 6.146, "b": 6.823, "c": 7.523, "alpha": 82.3, "beta": 75.16, "gamma": 70.02}, "sites": [["Li", "2i", 0.2746, 0.9906, 0.0912], ["Sr", "2i", 0.2008, 0.6886, 0.4665], ["Sr", "2i", 0.206, 0.6357, 0.929], ["Sr", "2i", 0.299, 0.1197, 0.6986], ["Cr", "2i", 0.2878, 0.2875, 0.2505], ["O", "1a", 0, 0, 0], ["N", "2i", 0.0348, 0.5096, 0.2656], ["N", "2i", 0.214, 0.0696, 0.3562], ["N", "2i", 0.4217, 0.2444, 0.0208], ["N", "2i", 0.4859, 0.3191, 0.3647]], "relaxed_in": "r²SCAN", "starting_structure": "a measured one from the Crystallography Open Database"}, "values": {"band_gap_eV": 2.9, "gap_type": "indirect, but nearly direct", "valence_top_at": "zone-boundary point k = (0.5, 0.5, 0)", "conduction_bottom_at": "near k = (0.35, 0.41, −0.02)", "least_direct_gap_eV": 2.92, "least_direct_gap_at": "near k = (0.4, 0.41, 0.03)", "numerical_error_eV": 0.25, "quasiparticle_weight_at_valence_top": 0.74, "quasiparticle_weight_at_conduction_bottom": null, "gap_between_the_same_states_in_r²SCAN_eV": null, "gap_between_the_same_states_with_bare_exchange_eV": null, "band_gap_with_spin_orbit_eV": 2.89, "least_direct_gap_with_spin_orbit_eV": 2.92}, "ground_state": {"method": "r²SCAN", "program": "dft", "energy_above_hull_meV_per_atom": 0, "band_gap_eV": 2.01, "magnetic_order": "none"}, "notes_on_the_results": {"notes": ["At their nearest, the two edges' k-points lie 0.16 Å⁻¹ apart.", "Other k-points, in another valley or along a flat band, lie so near an edge in energy that whether the gap is direct is too close to tell. Taken at face value, the valence band is 0.03 eV lower at a point near k = (0.02, −0.09, 0.3) than at the zone-boundary point k = (0.5, 0.5, 0).", "On 24 k-points, with the screening and the empty bands cut off at 100 eV, G₀W₀'s gap is an unconverged 3.19 eV at the final edges' k-points. Extrapolating the mesh, from 12 and 24 points, changes that by 0.00 eV. The DFT code's own correction for the incomplete basis, taken from two further runs on that finer mesh, one without it and one with it and with the program's own choice of bands and screening cutoff, changes it by −0.29 eV. An edge lies between the mesh's points, where the correction is interpolated. The numerical error is about ±0.25 eV, mostly from the basis. The basis's share of that error isn't measured for this crystal, but is taken as 40% of the correction, and at least 0.25 eV.", "The correction brings another state to the conduction bottom, which lies between the mesh's points, so its weight Z and the gaps between the same states aren't given.", "The compact d levels of Cr converge very slowly with the basis in GW, so where they form a band edge, the gap rests on the DFT code's correction for that basis, and may be off by a few tenths of an eV. Its accuracy isn't established for Cr, where the error may be larger.", "Spin–orbit coupling changes r²SCAN's gap by under 0.02 eV.", "As is usual, this G₀W₀ takes only the self-energy's diagonal, and linearises the quasiparticle equation. The weights Z are from the runs without the basis correction.", "The DFT code gives the quasiparticle levels and their correction for the basis, and our own scripts extrapolate them in k-points and interpolate them onto a denser mesh of k-points."]}, "run_times": {"this_property": ["G₀W₀@r²SCAN quasiparticle energies with their ground state, 2 runs (19 atoms, 720 bands, 100 eV screening cutoff): 20 s (12 k-points) and 78 s (24 k-points) on 16 vCPUs (Intel Xeon).", "r²SCAN single point with band energies, 2 runs (19 atoms, 36 k-points): 15 s (bands at 3 k-points) and 18 s (bands at 11 k-points) on 4 vCPUs (Intel Xeon).", "G₀W₀@r²SCAN quasiparticle energies without the basis correction, with their ground state (19 atoms, 24 k-points, 720 bands, 100 eV screening cutoff): 3.4 min on 4 vCPUs (Intel Xeon).", "G₀W₀@r²SCAN quasiparticle energies with the basis correction, with their ground state (19 atoms, 24 k-points, 453 bands, 100 eV screening cutoff): 3.5 min on 4 vCPUs (Intel Xeon).", "r²SCAN+SOC single point with band energies (19 atoms, 36 k-points, with a search for the band edges over many further k-points): 17 s on 16 vCPUs (AMD EPYC).", "Together these used 60 vCPU-minutes."]}}